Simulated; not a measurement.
{"formula": "YZrGa3", "space_group": "Cmcm", "property": "orbital make-up of the electronic states", "method": {"name": "r²SCAN, with Löwdin's projections of the states", "program": "our DFT code", "known_error": "In our tests on 61 crystals, our DFT code and VASP agreed within 0.05 eV on a centre and 1 point on a share nine times in ten, but another choice of orbitals often changes a share by 10 to 60% of itself, and typically moves a centre by 0.1 eV, or by 0.3 for an early metal's d and 0.7 for a metal's p."}, "notes": ["Our DFT code projects the states on free atoms' orbitals, made orthogonal by Löwdin's method, and our own script averages over energy, so counts and shares are approximate.", "A shell's centre is the mean energy of the middle 80% of its filled states, over all its element's atoms, and its marks are the means around their 10% and 90% points. Its count includes its share of the bonds, so a formally empty shell has one too.", "Energies are from the Fermi level, and states are counted down to −17 eV. A shell may have gaps between its marks, so its centre is a mean and needn't be a level. Weight in a distant band can pull a mark far out, and the centre too.", "Densities of states are of both spins, and are converged to about 5%, except beside narrow peaks and in dips. Those at the Fermi level are averaged over about 0.1 eV, so beside a steep edge they take in its tail.", "The rest of the states lies in shells that aren't named, such as most elements' outer s, or in no orbital, as between the atoms. Most metals' empty p shells aren't projected on, so their neighbours' counts and shares take in part of that weight.", "The d shell of Y is wide enough to take in part of the neighbours' states, so its weight in the filled states and at the Fermi level can be too high."], "values": {"filled_shells": {"Y 4d": {"electrons_per_atom": 2.0, "centre_eV": -2.1, "lower_mark_eV": -7.1, "upper_mark_eV": -0.3}, "Zr 4d": {"electrons_per_atom": 3.0, "centre_eV": -1.54, "lower_mark_eV": -5.0, "upper_mark_eV": -0.3}, "Ga 4s": {"electrons_per_atom": 1.0, "centre_eV": -7.02, "lower_mark_eV": -9.3, "upper_mark_eV": -3.3}, "Ga 4p": {"electrons_per_atom": 2.4, "centre_eV": -2.71, "lower_mark_eV": -7.1, "upper_mark_eV": -0.8}}, "states_at_the_fermi_level_per_eV_per_atom": 0.39, "mean_states_per_eV_per_atom_in_ranges_from_the_fermi_level": {"−1.5 to 0 eV": 0.69, "−0.3 to 0 eV": 0.38, "0 to 0.3 eV": 0.43, "0 to 1.5 eV": 0.34}, "shares_at_the_fermi_level_percent": {"Zr 4d": 42, "Y 4d": 33, "Ga 4p": 21, "Ga 4s": 1, "the rest": 3}, "states_at_the_fermi_level_per_eV_per_atom_of_its_element": {"Y 4d": 0.64, "Zr 4d": 0.82, "Ga 4s": 0.009, "Ga 4p": 0.13}}, "structure": {"cell": {"a": 4.025, "b": 24.875, "c": 4.019}, "sites": [["Y", "4c", 0, 0.0753, 0.25], ["Zr", "4c", 0, 0.7938, 0.25], ["Ga", "4c", 0, 0.3769, 0.25], ["Ga", "4c", 0, 0.4747, 0.25], ["Ga", "4c", 0, 0.6819, 0.25]], "relaxed_in": "r²SCAN", "starting_structure": "a calculated one from the Alexandria database"}, "ground_state": {"method": "r²SCAN", "program": "our DFT code", "energy_above_hull_meV_per_atom": 28, "magnetic_order": "none"}, "notes_on_the_results": {"notes": ["Within 1.5 eV of the Fermi level the density of states, per eV and atom and averaged over about 0.1 eV, is highest (0.93) at −1.10 eV. It stays above half of that from −2.48 to −0.38 eV, which reaches beyond those 1.5 eV. Within 1.5 eV of the Fermi level it is lowest (0.18) at +1.10 eV."]}, "run_times": {"this_property": ["Our DFT code, r²SCAN single point with density of states (10 atoms, 9×9×9 k-mesh, 4,624-point k-mesh for the density of states): 60 s on 16 vCPUs (AMD EPYC)."]}}